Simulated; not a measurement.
{"formula": "MgRh2P2", "space_group": "I4/mmm", "property": "orbital make-up of the electronic states", "method": {"name": "r²SCAN, with Löwdin's projections of the states", "program": "our DFT code", "known_error": "In our tests on 61 crystals, our DFT code and VASP agreed within 0.05 eV on a centre and 1 point on a share nine times in ten, but another choice of orbitals often changes a share by 10 to 60% of itself, and typically moves a centre by 0.1 eV, or by 0.3 for an early metal's d and 0.7 for a metal's p."}, "notes": ["Our DFT code projects the states on free atoms' orbitals, made orthogonal by Löwdin's method, and our own script averages over energy, so counts and shares are approximate.", "A shell's centre is the mean energy of the middle 80% of its filled states, over all its element's atoms, and its marks are the means around their 10% and 90% points. Its count includes its share of the bonds, so a formally empty shell has one too.", "Energies are from the Fermi level, and states are counted down to −12 eV, or −17 for P 3p. A shell may have gaps between its marks, so its centre is a mean and needn't be a level. Weight in a distant band can pull a mark far out, and the centre too.", "Densities of states are of both spins, and are converged to about 5%, except beside narrow peaks and in dips. Those at the Fermi level are averaged over about 0.1 eV, so beside a steep edge they take in its tail.", "The rest of the states lies in shells that aren't named, such as most elements' outer s, or in no orbital, as between the atoms. Most metals' empty p shells aren't projected on, so their neighbours' counts and shares take in part of that weight."], "values": {"filled_shells": {"Rh 4d": {"electrons_per_atom": 8.4, "centre_eV": -3.66, "lower_mark_eV": -6.5, "upper_mark_eV": -1.2}, "P 3p": {"electrons_per_atom": 3.6, "centre_eV": -5.8, "lower_mark_eV": -8.7, "upper_mark_eV": -1.9}}, "states_at_the_fermi_level_per_eV_per_atom": 0.24, "mean_states_per_eV_per_atom_in_ranges_from_the_fermi_level": {"−1.5 to 0 eV": 0.46, "−0.3 to 0 eV": 0.57, "0 to 0.3 eV": 0.19, "0 to 1.5 eV": 0.37}, "shares_at_the_fermi_level_percent": {"Rh 4d": 61, "P 3p": 28, "the rest": 10}, "states_at_the_fermi_level_per_eV_per_atom_of_its_element": {"Rh 4d": 0.37, "P 3p": 0.17}}, "structure": {"cell": {"a": 4.006, "c": 9.21}, "sites": [["Mg", "2a", 0, 0, 0], ["Rh", "4d", 0, 0.5, 0.25], ["P", "4e", 0, 0, 0.3842]], "relaxed_in": "r²SCAN", "starting_structure": "a calculated one from the Alexandria database"}, "ground_state": {"method": "r²SCAN", "program": "our DFT code", "energy_above_hull_meV_per_atom": 76, "magnetic_order": "none"}, "notes_on_the_results": {"notes": ["Within 1.5 eV of the Fermi level the density of states, per eV and atom and averaged over about 0.1 eV, is highest (0.72) at −0.25 eV. It stays above half of that from −0.42 to −0.08 eV. Within 1.5 eV of the Fermi level it is lowest (0.17) at +0.10 eV."]}, "run_times": {"this_property": ["Our DFT code, r²SCAN single point with density of states (5 atoms, 10×10×10 k-mesh, 18×18×18 k-mesh for the density of states): 24 s on 4 vCPUs (AMD EPYC)."]}}